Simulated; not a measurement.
{"formula": "Mn4As6S3", "space_group": "R3m", "property": "magnetic moments under pressure", "method": {"name": "r²SCAN, from cells of slightly less and more volume with the shape and atoms relaxed, at 0 K", "program": "dft", "known_error": "In our tests of r²SCAN on three strongly magnetic metals, the net moment's fall with pressure was within 12% of the measured one in two of them, but three times too small in YFe₂, and in 29 crystals whose d ln m/d ln V was 1 or more, another meta-GGA found no magnetic order in half, and typically differed by a factor of two in the rest."}, "notes": ["The remaining notes are on the crystal's structure and ground state.", "r²SCAN can give a metal moments that are too large, or that the real one lacks, and can choose the wrong order."], "values": {"log_moment_slope_with_log_volume": 0.84, "hydrostatic_bulk_modulus_GPa": 49.6}, "structure": {"cell": {"a": 7.129, "c": 17.41}, "sites": [["Mn", "3a", 0, 0, 0], ["Mn", "9b", 0.1503, 0.8497, 0.8652], ["As", "3a", 0, 0, 0.2677], ["As", "3a", 0, 0, 0.4055], ["As", "3a", 0, 0, 0.7731], ["As", "9b", 0.1356, 0.8644, 0.1106], ["S", "9b", 0.1694, 0.8306, 0.6022]], "relaxed_in": "r²SCAN", "starting_structure": "a guess, made by putting other elements into another crystal's structure, and relaxing or resizing it with learned potentials"}, "ground_state": {"method": "r²SCAN", "program": "dft", "energy_above_hull_meV_per_atom": 208, "magnetic_order": "antiferromagnetic"}, "notes_on_the_results": {"notes": ["With 2% less and more volume (steps of 0.02 in ln V), and the shape and atoms relaxed, in the same magnetic order, the pressure changes by +1.03 and −0.95 GPa, which is a bulk modulus of 49.6 GPa. Each 1% of volume changes a by 0.32% and c by 0.37%.", "The integral of the spin density's size, which is 1.19 μB per atom, changes by −1.69% when squeezed and by +1.65% when stretched, so d ln m/d ln V is 0.84."]}, "run_times": {"this_property": ["r²SCAN relaxation in a fixed cell, 5 runs (26 atoms, 196 k-points, spin-polarised): from 56 s (2 steps) to 2.2 min (3 steps) on 16 vCPUs, summing to 7.4 min."]}}